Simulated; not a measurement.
{"formula": "K3PmBi2Se6", "space_group": "C2/m", "property": "Bader charges", "method": {"name": "r²SCAN+rVV10, with Bader's analysis of the density", "program": "our DFT code", "known_error": "In our tests on ten compounds of lanthanides with 4f in the core, our DFT code's charge on the lanthanide was 0.03 to 0.08 e higher than VASP's, and no other element's differed by more."}, "notes": ["A Bader charge is not an oxidation state: in a salt it's usually smaller, and in an alloy it also counts how the atoms share the space.", "Our own script averages the atoms' charges, and gives any maximum of the density on a bond between two like atoms of a non-metal or metalloid to those atoms.", "The values leave out spin–orbit coupling.", "The remaining notes are on the crystal's structure and ground state.", "Pm is calculated as trivalent, with its 4f electrons held in the core, so their moment and levels are left out. Its PAW file is pslibrary's, regenerated with an added f projector that was set by agreement with VASP.", "Without spin–orbit coupling, the gap in r²SCAN+rVV10 of a compound of Pb, Bi or Po can be far wider than the real one, as it is in PbTe and Bi₂Te₃.", "With spin–orbit coupling a gap in r²SCAN+rVV10 is usually too narrow, so it needn't be nearer the real one than the gap without.", "The ground state's values with spin–orbit coupling are our DFT code's without it, plus the changes that VASP finds in r²SCAN, since our DFT code can't add it with our PAW files that hold 4f electrons in the core."], "caution": "The crystal's structure or ground state is in some doubt; see the notes after the results.", "structure": {"cell": {"a": 7.401, "b": 12.82, "c": 7.979, "beta": 108}, "sites": [["K", "2a", 0, 0, 0], ["K", "4g", 0, 0.332, 0], ["Pm", "2d", 0, 0.5, 0.5], ["Bi", "4h", 0, 0.1666, 0.5], ["Se", "4i", 0.2385, 0, 0.7149], ["Se", "8j", 0.2379, 0.3334, 0.7144]], "relaxed_in": "r²SCAN+rVV10", "starting_structure": "a calculated one from the Alexandria database"}, "values": {"mean_charges_e": {"K": 0.8, "Pm": 1.88, "Bi": 1.2, "Se": -1.11}, "mean_basin_volumes_Å3": {"K": 21.4, "Pm": 19.6, "Bi": 23.8, "Se": 38.1}}, "ground_state": {"method": "r²SCAN+rVV10", "program": "our DFT code", "energy_above_hull_meV_per_atom": 0, "magnetic_order_without_4f_moments": "none"}, "notes_on_the_results": {"notes": ["The remaining notes are on the crystal's structure and ground state.", "The ground state's band edges weren't searched for again with spin–orbit coupling, so its gap with that may be too wide."]}, "run_times": {"this_property": ["Our DFT code, r²SCAN+rVV10 single point with Bader charges (12 atoms, 108 k-points): 20 s on 16 vCPUs (Intel Xeon)."]}}